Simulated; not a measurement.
{"formula": "BAs", "space_group": "F-43m", "property": "point defect", "of": {"defect": "interstitial Li"}, "method": {"name": "r²SCAN supercell at one k-point, searched from several starting structures in PBEsol, corrected for its size, and set against HSE06's band edges, with the energies of the states that are stable or nearly so from a larger supercell of 128 atoms", "program": "VASP 6.6.1, with our DFT code for the band edges and the permittivity, and pydefect 0.10.1 for the correction", "known_error": "This sort of defect wasn't checked systematically, but donors' levels deeper than 0.1 eV were 0.4 eV from measured ones on average, and anion vacancies' 0.6 eV; formation energies were 0.5 eV off for Schottky and Frenkel pairs, nearly all in halides, and a like calculation of neutral oxygen vacancies was 0.8 eV off; those tests had no larger supercell."}, "notes": ["Charges from +1 to −1 were calculated, in a supercell of 54 atoms whose images lie 10.1 Å apart. There, at one mean-value k-point, away from Γ, VASP relaxed seven defect structures with PBEsol, and then, with r²SCAN, the best at each charge that the defect held. A relaxation stops, often at its first step in the second functional, once it is predicted to gain under 4 meV more in the first or 8 meV in the second, and that gain is counted. One that runs out of steps may have up to 50 meV left. The size correction (after Kumagai and Oba) uses a static permittivity of 9.4.", "Only the nearest neighbours are listed, so longer bonds may be left out.", "The remaining notes are on the crystal's structure and ground state.", "The gap in r²SCAN is typically 20 to 30% too narrow, by our tests."], "values": {"host_band_gap_eV": 1.83, "stable_charges": [1, 0], "transition_levels": [{"charges": "+1/0", "above_valence_band_eV": 1.79, "below_conduction_band_eV": 0.04, "kind": "shallow donor"}], "formation_energy_with_fermi_level_at_valence_band_top_eV": {"+1": 1.43, "0": 3.21}, "formation_energy_with_fermi_level_in_mid_gap_eV": 2.34, "growth_for_these_energies": {"favours_the_defect": "most", "chemical_potentials_from_elements_at_0_K_eV": {"Li": -1.29}, "in_equilibrium_with": ["the phases into which the crystal would decompose, in its place", "solid B₆As from the Materials Project", "solid LiAs₇ (structure by analogy)"]}}, "structure": {"cell": {"a": 4.784}, "sites": [["B", "4a", 0, 0, 0], ["As", "4c", 0.25, 0.25, 0.25]], "relaxed_in": "r²SCAN", "starting_structure": "a measured one from the Crystallography Open Database"}, "ground_state": {"method": "r²SCAN", "program": "our DFT code", "energy_above_hull_meV_per_atom": 19, "magnetic_order": "none"}, "notes_on_the_results": {"notes": ["Aligned by the mean electrostatic potential, HSE06's valence-band top lies 0.30 eV below r²SCAN's, and its conduction-band bottom 0.16 eV above r²SCAN's, whose gap is 1.38 eV with the supercell's settings. Unless it is said below, a deep level stays put while those edges move, so its depth changes by that edge's shift.", "With r²SCAN, VASP also relaxed the states that are stable or nearly so in a larger supercell, of 128 atoms whose images lie 13.5 Å apart, and corrected them likewise. That changed their energies by −0.03 eV at +1. The results include those changes, while the structures and any other state's energy are the first cell's. Counting from the valence-band top, the first cell alone gave (+1/0) shallow, about 0.045 eV from the conduction-band bottom by a hydrogen-like model.", "The level (+1/0) is shallow: no deeper state of its electron was found by a search that began in PBEsol, and a hydrogen-like model with a calculated band mass of 0.29 free-electron masses binds it by roughly 0.045 eV.", "At a charge of +1, it has 4 B at 2.09 to 2.13 Å and 6 As at 2.43 to 2.46 Å.", "These energies put the crystal 19 meV per atom above its competing phases of other formulas, which is within the functional's error, so it is taken as level with them, which narrows the chemical potentials' range or fixes them. From its element at 0 K, whatever else that would form, it costs 1.29 eV less."]}, "run_times": {"this_property": ["Our DFT code, r²SCAN single point (2 atoms, 7×7×7 k-mesh): 3 s on 4 vCPUs (AMD EPYC).", "Our DFT code, HSE06 single point with band energies (2 atoms, 8×8×8 k-mesh, bands at 2 k-points): 8 s on 16 vCPUs (AMD EPYC).", "Our DFT code, r²SCAN single point with band energies (2 atoms, 9×9×9 k-mesh, bands at 4 k-points): 4 s on 4 vCPUs (AMD EPYC).", "Our DFT code, r²SCAN DFPT Γ-point phonons, permittivity and Born charges with their ground state (2 atoms, 7×7×7 k-mesh, 7×7×7 k-mesh for the density and further k-points of its own for the field's response): 9 s on 4 vCPUs (AMD EPYC).", "pydefect, finite-size charge corrections, 8 runs: 2 to 3 s each on 4 vCPUs, summing to 17 s.", "Its runs, timed or not, include those on the perfect crystal, and any on an element, but not those behind its hull of competing phases."]}}